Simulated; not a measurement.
{"material": "amorphous SiO₂/largely crystalline HfO₂ with an oxide layer of 50% Ca and 50% Sm", "family": "dipole layers between amorphous silica and largely crystalline hafnia", "design": {"dopant": "Sm", "codopant": "Ca", "share": 50}, "added_cations_1e14_per_cm2": {"Ca": 3.63, "Sm": 3.63}, "method": "Learned potentials made this structure. NEP89 quenched the two films, and PET-MAD relaxed them, and then, with every mass set to 25 u, melted the middle of the stack at 5000 K, held it at 3200 K for 4.5 ps, cooled it to 1400 K in 9 ps and then to 100 K, and relaxed it. r²SCAN in our DFT code at 500 eV (PAW, Γ point, dipole correction) then relaxed it for up to 12 steps, towards 0.12 eV/Å. Atoms tagged 0 stayed where the potentials put them, and those tagged 2 moved as one body. The undoped stacks' and crystalline oxides' values were calculated beforehand in our DFT code, with the same PAW files. A threshold shift is the vacuum step of a blank, which is the same stack with a layer of HfO₂, less this stack's. The learned potential is poor for open 4f shells, so it melted Y in place of Sm, and only the DFT relaxation tells the two apart. There Sm is trivalent, with its 4f electrons held in the core, so their levels are left out of the gap.", "check_against_measurements": "This method missed its check: for six elements, differences between mean shifts were 0.32 V off, where 0.25 was allowed and predicting no change gives 0.44. That supports a large change's direction, and not its size. The other quantities are unchecked. No measured shift was compared for Ca. No measured shift was compared for Sm.", "limits": "There is no silicon channel, gate metal or fixed charge, and the layer was put at the interface by hand. The potentials have no explicit long-range electrostatics. PET-MAD's energies favour large dipoles more than r²SCAN's do, so it probably exaggerates differences between layers. The slab's free faces can set its gap. The melt's height is fixed by an assumed volume for each oxide, which the added thickness mostly repeats.", "note": "This is one small glass. Its step scatters from glass to glass by 0.6 to 1.2 V, depending on the layer, so only the mean of many is a prediction. A state's shares are as our DFT code divides it among the atoms, and another division would give other shares.", "caution": "Some of these results are doubtful; see the notes after them.", "zero_of_the_shifts": "The blank only adds HfO₂ to HfO₂, which should shift nothing, yet its vacuum step lies 0.26 ± 0.05 V from that of the stack with no layer, for an unknown cause. So the zero of these shifts is unsure by about that much, and those from the blank were mostly more negative than the measured ones.", "threshold_shift_of_all_cells_V": {"mean": -0.645, "standard_error": 0.078, "cells": 128, "mean_from_the_stack_with_no_layer": -0.38}, "r2SCAN": {"vacuum_step_hafnia_less_silica_eV": -0.047, "slab_gap_eV": 3.68, "highest_filled_state_shares": {"O": 0.94, "Si": 0.0, "Hf": 0.04, "Sm": 0.01, "Ca": 0.01}, "lowest_empty_state_shares": {"O": 0.6, "Si": 0.13, "Hf": 0.02, "Sm": 0.04, "Ca": 0.21}, "threshold_shift_V": -1.598, "largest_force_left_eV_per_angstrom": 0.084, "dopants": {"Ca": {"effective_coordination_number": 4.6, "oxygen_bond_angstrom": 2.337, "share_of_its_oxygens_on_Si": 0.47, "share_of_its_oxygens_on_Hf": 0.59}, "Sm": {"effective_coordination_number": 4.93, "oxygen_bond_angstrom": 2.313, "share_of_its_oxygens_on_Si": 0.47, "share_of_its_oxygens_on_Hf": 0.53}}, "Si_O_Si_bridges": 42, "oxygens_on_one_Si": 12, "O_O_bonds": 0}, "structure_from_the_learned_potentials": {"cell_angstrom": [10.5, 10.5, 29.0], "elements": "O Si Si O O Si Si O O Si O O Si O O O O O Si O O O O O O O O O Si O O Si O O O Si Si O O O Si O O O Si O O Si O O Si Si Si O Si O O O O Si O O Si Si Si O Si Si O O O O O O Hf O Hf Hf O O O O Hf Hf O Hf O O O O O O Hf Hf O O Hf Hf O O Hf O O Hf Hf O O O O Hf Hf O O Hf O O Hf O O O O O Hf O O Hf O Hf O Hf O O O O Hf O O O Hf O O O O Hf Sm Sm Ca O O O O O O Ca O O O O Sm Sm Ca Ca", "tags": "011101000001011010001111010101010000000011110111101000111001010111011001112211222121221112221211221122122221111211211122121212111222221211221121111111111111111111", "positions_angstrom": [[0.079, 10.281, 7.666], [8.822, 1.498, 10.907], [7.763, 9.13, 10.68], [0.978, 3.784, 9.856], [1.404, 2.57, 7.462], [6.814, 3.303, 9.128], [5.028, 10.358, 7.03], [2.867, 2.865, 5.352], [10.083, 4.404, 7.685], [9.795, 4.608, 6.074], [2.537, 8.238, 8.434], [7.835, 2.415, 10.0], [1.362, 2.436, 5.84], [8.011, 0.129, 11.43], [1.854, 8.956, 14.09], [9.0, 10.304, 5.506], [8.404, 7.774, 11.274], [5.268, 10.115, 8.609], [1.043, 3.939, 8.262], [8.203, 4.44, 5.723], [5.065, 0.809, 11.068], [3.6, 5.245, 14.002], [2.083, 4.244, 12.007], [0.329, 8.268, 10.272], [4.459, 1.349, 6.726], [2.839, 1.316, 12.84], [0.972, 0.906, 5.45], [6.175, 8.922, 10.688], [0.024, 10.211, 6.028], [10.338, 5.85, 11.499], [4.045, 9.175, 6.497], [5.448, 4.78, 10.423], [6.815, 3.069, 7.506], [0.403, 8.743, 5.507], [2.076, 5.134, 7.867], [9.358, 0.05, 8.718], [3.682, 5.298, 8.089], [0.218, 3.483, 5.313], [10.279, 6.094, 5.624], [7.656, 1.917, 5.387], [5.152, 4.852, 13.685], [9.92, 9.695, 14.887], [7.139, 5.56, 18.104], [4.18, 5.414, 9.635], [0.621, 7.326, 6.247], [8.486, 9.304, 9.245], [5.377, 4.972, 11.994], [4.942, 9.923, 10.254], [3.558, 9.324, 10.903], [2.228, 7.192, 6.036], [0.318, 8.459, 14.306], [4.264, 2.882, 6.198], [7.805, 0.562, 6.252], [8.265, 0.832, 7.797], [9.398, 2.733, 13.661], [5.332, 3.164, 9.92], [6.879, 4.903, 9.593], [6.435, 10.212, 6.247], [4.238, 3.925, 7.455], [8.463, 10.402, 14.953], [4.31, 6.599, 7.335], [1.768, 6.272, 10.019], [3.308, 7.849, 7.045], [1.188, 5.05, 10.959], [1.226, 7.542, 9.125], [9.964, 0.944, 9.899], [7.058, 3.302, 5.935], [9.993, 7.458, 11.443], [6.151, 5.936, 14.422], [5.545, 3.432, 5.318], [0.199, 7.421, 7.831], [0.364, 2.806, 14.284], [2.157, 1.888, 18.432], [2.054, 9.196, 18.283], [4.235, 3.846, 22.161], [0.353, 3.849, 23.635], [3.23, 7.44, 18.298], [3.13, 9.87, 12.858], [5.65, 5.601, 21.678], [3.12, 5.596, 21.873], [2.795, 0.345, 23.684], [7.294, 2.135, 18.13], [6.898, 2.095, 23.261], [8.391, 3.916, 18.342], [8.372, 5.597, 21.873], [6.899, 9.095, 23.262], [1.779, 4.063, 19.551], [4.545, 0.381, 19.969], [4.326, 5.53, 18.175], [8.044, 7.345, 23.685], [5.604, 3.849, 23.633], [5.648, 2.099, 21.676], [8.402, 7.242, 18.159], [1.65, 9.094, 23.263], [7.004, 7.546, 19.567], [9.767, 3.935, 20.02], [1.649, 5.595, 23.264], [4.236, 7.347, 22.162], [9.673, 5.645, 17.961], [7.995, 0.278, 16.449], [1.649, 2.096, 23.261], [0.353, 0.349, 23.635], [2.603, 3.879, 16.169], [9.486, 3.846, 22.161], [9.485, 7.348, 22.162], [0.353, 7.351, 23.637], [0.398, 2.1, 21.678], [9.805, 2.225, 18.088], [10.168, 0.378, 19.937], [5.777, 5.568, 19.552], [0.613, 5.704, 19.461], [3.122, 9.095, 21.873], [4.681, 9.684, 13.941], [8.668, 0.534, 18.309], [8.045, 0.345, 23.684], [1.771, 7.311, 19.898], [5.799, 9.159, 19.598], [4.467, 3.736, 20.006], [2.794, 7.343, 23.686], [3.121, 2.098, 21.872], [4.484, 7.43, 19.998], [8.371, 9.097, 21.873], [3.214, 3.73, 18.082], [2.795, 3.845, 23.687], [3.651, 7.468, 16.241], [9.485, 0.347, 22.16], [7.251, 9.602, 14.279], [5.809, 2.149, 19.537], [7.175, 0.143, 19.597], [4.234, 0.347, 22.16], [5.603, 0.35, 23.634], [0.4, 5.601, 21.679], [8.371, 2.097, 21.871], [5.602, 7.35, 23.637], [0.507, 8.935, 19.541], [0.4, 9.1, 21.677], [8.415, 1.449, 14.241], [4.741, 2.346, 17.738], [6.9, 5.595, 23.263], [5.65, 9.099, 21.678], [7.658, 7.516, 16.32], [5.057, 9.035, 17.742], [8.045, 3.845, 23.686], [0.632, 2.323, 19.57], [5.687, 8.164, 15.507], [2.221, 6.075, 15.588], [6.221, 0.709, 13.027], [9.535, 2.258, 12.078], [1.814, 6.057, 17.741], [9.471, 9.084, 18.149], [9.725, 7.314, 19.998], [10.319, 8.215, 12.791], [0.199, 7.035, 15.072], [3.341, 2.322, 10.887], [6.969, 3.852, 19.881], [5.298, 3.248, 14.064], [8.116, 3.941, 16.333], [8.582, 4.097, 13.646], [8.321, 5.633, 15.114], [2.453, 3.176, 14.05], [6.567, 2.475, 16.0], [3.509, 0.313, 17.834]]}, "structure_after_r2SCAN": {"cell_angstrom": [10.5, 10.5, 29.0], "elements": "O Si Si O O Si Si O O Si O O Si O O O O O Si O O O O O O O O O Si O O Si O O O Si Si O O O Si O O O Si O O Si O O Si Si Si O Si O O O O Si O O Si Si Si O Si Si O O O O O O Hf O Hf Hf O O O O Hf Hf O Hf O O O O O O Hf Hf O O Hf Hf O O Hf O O Hf Hf O O O O Hf Hf O O Hf O O Hf O O O O O Hf O O Hf O Hf O Hf O O O O Hf O O O Hf O O O O Hf Sm Sm Ca O O O O O O Ca O O O O Sm Sm Ca Ca", "tags": "011101000001011010001111010101010000000011110111101000111001010111011001112211222121221112221211221122122221111211211122121212111222221211221121111111111111111111", "positions_angstrom": [[0.079, 10.281, 7.666], [8.914, 1.594, 10.877], [7.796, 9.223, 10.736], [0.967, 3.848, 9.862], [1.404, 2.57, 7.462], [6.874, 3.374, 9.114], [5.028, 10.358, 7.03], [2.867, 2.865, 5.352], [10.083, 4.404, 7.685], [9.795, 4.608, 6.074], [2.537, 8.238, 8.434], [7.932, 2.517, 9.964], [1.362, 2.436, 5.84], [8.067, 0.251, 11.415], [1.993, 9.141, 13.987], [9.0, 10.304, 5.506], [8.442, 7.866, 11.339], [5.268, 10.115, 8.609], [1.043, 3.939, 8.262], [8.203, 4.44, 5.723], [5.074, 0.89, 11.043], [3.81, 5.543, 13.874], [2.229, 4.383, 11.925], [0.345, 8.338, 10.247], [4.459, 1.349, 6.726], [2.932, 1.511, 12.793], [0.972, 0.906, 5.45], [6.215, 9.009, 10.72], [0.024, 10.211, 6.028], [10.427, 5.973, 11.554], [4.045, 9.175, 6.497], [5.543, 4.903, 10.379], [6.815, 3.069, 7.506], [0.403, 8.743, 5.507], [2.076, 5.134, 7.867], [9.358, 0.05, 8.718], [3.682, 5.298, 8.089], [0.218, 3.483, 5.313], [10.279, 6.094, 5.624], [7.656, 1.917, 5.387], [5.365, 5.129, 13.611], [10.109, 10.084, 14.728], [7.616, 6.055, 17.974], [4.202, 5.426, 9.623], [0.621, 7.326, 6.247], [8.495, 9.324, 9.277], [5.59, 5.23, 11.919], [4.976, 9.985, 10.257], [3.597, 9.38, 10.881], [2.228, 7.192, 6.036], [0.432, 8.768, 14.235], [4.264, 2.882, 6.198], [7.805, 0.562, 6.252], [8.265, 0.832, 7.797], [9.498, 3.057, 13.525], [5.435, 3.256, 9.976], [6.926, 4.997, 9.468], [6.435, 10.212, 6.247], [4.238, 3.925, 7.455], [8.647, 10.784, 14.895], [4.31, 6.599, 7.335], [1.785, 6.322, 9.974], [3.308, 7.849, 7.045], [1.231, 5.135, 10.947], [1.219, 7.582, 9.115], [10.006, 0.972, 9.858], [7.058, 3.302, 5.935], [10.043, 7.573, 11.462], [6.355, 6.205, 14.357], [5.545, 3.432, 5.318], [0.199, 7.421, 7.831], [0.452, 3.223, 14.161], [2.626, 2.418, 18.401], [2.49, 9.73, 18.208], [4.724, 4.391, 22.076], [0.842, 4.394, 23.55], [3.658, 7.953, 18.244], [3.283, 10.087, 12.799], [6.139, 6.146, 21.593], [3.61, 6.141, 21.788], [3.284, 0.89, 23.599], [7.754, 2.643, 18.061], [7.387, 2.64, 23.176], [8.862, 4.422, 18.253], [8.861, 6.141, 21.788], [7.388, 9.64, 23.176], [2.233, 4.572, 19.54], [5.027, 0.915, 19.874], [4.825, 6.081, 18.061], [8.533, 7.889, 23.6], [6.093, 4.394, 23.548], [6.137, 2.644, 21.591], [8.874, 7.744, 18.018], [2.139, 9.638, 23.178], [7.465, 8.065, 19.414], [10.223, 4.458, 19.927], [2.138, 6.14, 23.179], [4.725, 7.891, 22.077], [10.145, 6.153, 17.873], [8.292, 0.67, 16.413], [2.138, 2.64, 23.176], [0.842, 0.894, 23.55], [2.922, 4.298, 16.162], [9.976, 4.391, 22.076], [9.974, 7.892, 22.076], [0.842, 7.895, 23.552], [0.888, 2.645, 21.593], [10.27, 2.721, 17.984], [10.598, 0.903, 19.852], [6.267, 6.111, 19.449], [1.058, 6.213, 19.41], [3.611, 9.64, 21.788], [4.832, 10.025, 13.878], [9.119, 1.033, 18.216], [8.534, 0.89, 23.599], [2.221, 7.842, 19.809], [6.247, 9.665, 19.519], [4.941, 4.292, 19.915], [3.283, 7.888, 23.601], [3.61, 2.643, 21.787], [4.947, 7.95, 19.926], [8.86, 9.642, 21.788], [3.638, 4.291, 18.058], [3.284, 4.39, 23.602], [3.893, 7.962, 16.156], [9.974, 0.892, 22.075], [7.418, 10.016, 14.221], [6.262, 2.694, 19.454], [7.645, 0.614, 19.486], [4.723, 0.892, 22.075], [6.092, 0.895, 23.549], [0.889, 6.145, 21.594], [8.86, 2.642, 21.786], [6.092, 7.894, 23.552], [0.949, 9.463, 19.457], [0.889, 9.644, 21.592], [8.552, 1.815, 14.187], [5.186, 2.899, 17.664], [7.389, 6.14, 23.178], [6.139, 9.644, 21.593], [8.063, 7.982, 16.202], [5.397, 9.47, 17.691], [8.534, 4.39, 23.601], [1.075, 2.839, 19.491], [5.976, 8.533, 15.46], [2.457, 6.518, 15.512], [6.283, 1.095, 13.014], [9.664, 2.402, 11.994], [2.302, 6.458, 17.738], [9.942, 9.597, 18.027], [10.18, 7.843, 19.899], [10.378, 8.404, 12.762], [0.303, 7.392, 15.072], [3.369, 2.483, 10.856], [7.443, 4.391, 19.784], [5.495, 3.518, 13.979], [8.592, 4.345, 16.227], [8.609, 4.365, 13.415], [8.661, 6.033, 14.941], [2.646, 3.451, 14.076], [6.945, 2.952, 15.958], [3.953, 0.843, 17.797]]}, "notes_on_the_results": {"known_limit": "Where our DFT code holds a lanthanide's 4f shell in the core, it uses pslibrary's PAW files with an added f projector. That projector was set by agreement with VASP, so a repeat in VASP isn't wholly independent. "}, "run_times": ["melt and quench of 2 cells with the learned potential PET-MAD, 64 runs (162 atoms): 2,143 to 5,808 s each on 4 vCPUs (AMD EPYC, Intel Xeon).", "r²SCAN relaxation in our DFT code, 128 runs (162 atoms): 126 to 911 s each on 16 vCPUs (AMD EPYC, Intel Xeon).", "HSE06 single point in our DFT code, 4 runs (162 atoms): 661 to 1,191 s each on 16 vCPUs (AMD EPYC, Intel Xeon)."]}